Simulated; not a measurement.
{"series": "A molecule breaks one of a surface atom's bonds (the etchant: HF; the proton's relay: none; the atom's end groups: (OH); the atom's bonds to the solid: 3; the kind of bond: an end group's)", "what_changes": "the surface and its site", "about": "These values are gathered from the members' own records, and the series may have further members that aren't given here. A pair of members is compared in the methods that have both. The methods disagree on it if two put it in opposite orders, each by more than any stated margin, and it's otherwise too close to tell if one is within that margin. Signs are counted likewise. A percentage is null where the mean size is within the margin. Agreement between methods doesn't show that they're right.", "quantities": [{"quantity": "the barrier from the lowest earlier minimum on the surface to the saddle, in eV", "methods_and_checks": ["Plane-wave PAW DFT on slabs in the DFT code, with no zero-point terms. A learned potential proposed the structures, r²SCAN+rVV10 converged them, and any other method is a single point on those. Where 17 saddles from the same search were set against experiments, mostly for small molecules on silicon and metals, r²SCAN+rVV10's energy from the gas was off by 0.38 eV on average (70% of their mean size), and too low in 16. Against seven measured activation energies of eliminations from silanes, halodisilanes and germanes in the gas, r²SCAN+rVV10 with zero-point terms was off by 0.18 eV on average (8%), and missed our mark on the changes between like reactions (0.28 eV off, or about 100% of their mean size). On those molecules ωB97M-V (7%) and CCSD(T) (5%) met our marks. The highest step of one atom's removal didn't predict the measured activation energies of eight whole etches of Si and SiO₂, and missed our mark. Three of those, all by halogens or their atoms, had a stage for which no path to a stable product was found, and the other five were off by 0.8 eV on average (about 80%). RPBE has no dispersion term, so can put a state that dispersion binds, as it does a large adsorbed molecule, far too high. The methods' agreement is therefore also counted without it. A value “on a cluster” is a hybrid's on the slab, corrected to the named method on a cluster that is cut from it, and so isn't independent of that hybrid's."], "members": [{"member": "Si(100)-(2×1), with one OH and one H on each dimer, and every OH on the same side of the row; site 1; (*Si)₂(*SiH)Si(OH); bond to OH", "r²SCAN+rVV10": 0.86, "CCSD(T) on a cluster": 1.02, "HSE06-D3(BJ)": 0.97, "rev-vdW-DF2": 0.81, "RPBE": 1.01, "ωB97M-V": 0.88}, {"member": "Si(111), with one OH on each top Si atom; site 1; (*Si)₃Si(OH); bond to OH", "note": "Its own record lists a doubt.", "r²SCAN+rVV10": 0.81, "CCSD(T) on a cluster": 0.93, "HSE06-D3(BJ)": 0.91, "rev-vdW-DF2": 0.76, "RPBE": 0.98, "ωB97M-V": 0.78}, {"member": "amorphous SiO₂ with 4.1 OH per nm²; site 1; (*O)₃Si(OH); bond to OH", "note": "Its own record lists a doubt.", "r²SCAN+rVV10": 1.31, "CCSD(T) on a cluster": 1.48, "HSE06-D3(BJ)": 1.38, "rev-vdW-DF2": 1.26, "RPBE": 1.39, "ωB97M-V": 1.37}, {"member": "amorphous SiO₂ with 4.1 OH per nm²; site 3; (*O)₃Si(OH); bond to OH", "note": "Its own record lists a doubt.", "r²SCAN+rVV10": 1.43, "CCSD(T) on a cluster": 1.6, "HSE06-D3(BJ)": 1.54, "rev-vdW-DF2": 1.42, "RPBE": 1.51, "ωB97M-V": 1.49}, {"member": "α-cristobalite SiO₂(101) with 4.9 single silanols per nm²; site 1; (*O)₃Si(OH); bond to OH", "r²SCAN+rVV10": 1.22, "CCSD(T) on a cluster": 1.37, "HSE06-D3(BJ)": 1.3, "rev-vdW-DF2": 1.18, "RPBE": 1.3, "ωB97M-V": 1.26}], "agreement": {"margin": 0.03, "all methods but CCSD(T) on a cluster and RPBE": {"on_each_member's_sign": {"agree": 5, "disagree": 0}, "on_each_pair's_order": {"agree": 10, "disagree": 0}}, "all methods": {"on_each_member's_sign": {"agree": 5, "disagree": 0}, "on_each_pair's_order": {"agree": 9, "disagree": 0, "too_close_to_tell": 1}}, "HSE06-D3(BJ) against r²SCAN+rVV10": {"on_each_member's_sign": {"agree": 5, "disagree": 0}, "on_each_pair's_order": {"agree": 10, "disagree": 0}, "mean_difference": 0.094, "mean_absolute_difference_as_percent_of_the_mean_size": 8.3, "mean_absolute_difference_in_changes_between_members_as_percent_of_their_mean_size": 6.5}, "rev-vdW-DF2 against r²SCAN+rVV10": {"on_each_member's_sign": {"agree": 5, "disagree": 0}, "on_each_pair's_order": {"agree": 10, "disagree": 0}, "mean_difference": -0.04, "mean_absolute_difference_as_percent_of_the_mean_size": 3.6, "mean_absolute_difference_in_changes_between_members_as_percent_of_their_mean_size": 5.3}, "ωB97M-V against r²SCAN+rVV10": {"on_each_member's_sign": {"agree": 5, "disagree": 0}, "on_each_pair's_order": {"agree": 10, "disagree": 0}, "mean_difference": 0.03, "mean_absolute_difference_as_percent_of_the_mean_size": 3.7, "mean_absolute_difference_in_changes_between_members_as_percent_of_their_mean_size": 13.0}, "CCSD(T) on a cluster against r²SCAN+rVV10": {"on_each_member's_sign": {"agree": 5, "disagree": 0}, "on_each_pair's_order": {"agree": 10, "disagree": 0}, "mean_difference": 0.154, "mean_absolute_difference_as_percent_of_the_mean_size": 13.7, "mean_absolute_difference_in_changes_between_members_as_percent_of_their_mean_size": 7.1}, "RPBE against r²SCAN+rVV10": {"on_each_member's_sign": {"agree": 5, "disagree": 0}, "on_each_pair's_order": {"agree": 9, "disagree": 0, "too_close_to_tell": 1}, "mean_difference": 0.112, "mean_absolute_difference_as_percent_of_the_mean_size": 9.9, "mean_absolute_difference_in_changes_between_members_as_percent_of_their_mean_size": 14.8}}}, {"quantity": "the largest rise on the whole way from the reactants to the products, any desorption included, in eV", "methods_and_checks": ["Plane-wave PAW DFT on slabs in the DFT code, with no zero-point terms. A learned potential proposed the structures, r²SCAN+rVV10 converged them, and any other method is a single point on those. Where 17 saddles from the same search were set against experiments, mostly for small molecules on silicon and metals, r²SCAN+rVV10's energy from the gas was off by 0.38 eV on average (70% of their mean size), and too low in 16. Against seven measured activation energies of eliminations from silanes, halodisilanes and germanes in the gas, r²SCAN+rVV10 with zero-point terms was off by 0.18 eV on average (8%), and missed our mark on the changes between like reactions (0.28 eV off, or about 100% of their mean size). On those molecules ωB97M-V (7%) and CCSD(T) (5%) met our marks. The highest step of one atom's removal didn't predict the measured activation energies of eight whole etches of Si and SiO₂, and missed our mark. Three of those, all by halogens or their atoms, had a stage for which no path to a stable product was found, and the other five were off by 0.8 eV on average (about 80%). RPBE has no dispersion term, so can put a state that dispersion binds, as it does a large adsorbed molecule, far too high. The methods' agreement is therefore also counted without it. A value “on a cluster” is a hybrid's on the slab, corrected to the named method on a cluster that is cut from it, and so isn't independent of that hybrid's."], "members": [{"member": "Si(100)-(2×1), with one OH and one H on each dimer, and every OH on the same side of the row; site 1; (*Si)₂(*SiH)Si(OH); bond to OH", "r²SCAN+rVV10": 0.86, "CCSD(T) on a cluster": 1.02, "HSE06-D3(BJ)": 0.97, "rev-vdW-DF2": 0.81, "RPBE": 1.01, "ωB97M-V": 0.88}, {"member": "Si(111), with one OH on each top Si atom; site 1; (*Si)₃Si(OH); bond to OH", "note": "Its own record lists a doubt.", "r²SCAN+rVV10": 0.81, "CCSD(T) on a cluster": 0.93, "HSE06-D3(BJ)": 0.91, "rev-vdW-DF2": 0.76, "RPBE": 0.98, "ωB97M-V": 0.78}, {"member": "amorphous SiO₂ with 4.1 OH per nm²; site 1; (*O)₃Si(OH); bond to OH", "note": "Its own record lists a doubt.", "r²SCAN+rVV10": 1.31, "CCSD(T) on a cluster": 1.48, "HSE06-D3(BJ)": 1.38, "rev-vdW-DF2": 1.26, "RPBE": 1.39, "ωB97M-V": 1.37}, {"member": "amorphous SiO₂ with 4.1 OH per nm²; site 3; (*O)₃Si(OH); bond to OH", "note": "Its own record lists a doubt.", "r²SCAN+rVV10": 1.43, "CCSD(T) on a cluster": 1.6, "HSE06-D3(BJ)": 1.54, "rev-vdW-DF2": 1.42, "RPBE": 1.51, "ωB97M-V": 1.49}, {"member": "α-cristobalite SiO₂(101) with 4.9 single silanols per nm²; site 1; (*O)₃Si(OH); bond to OH", "r²SCAN+rVV10": 1.22, "CCSD(T) on a cluster": 1.37, "HSE06-D3(BJ)": 1.3, "rev-vdW-DF2": 1.18, "RPBE": 1.3, "ωB97M-V": 1.26}], "agreement": {"margin": 0.03, "all methods but CCSD(T) on a cluster and RPBE": {"on_each_member's_sign": {"agree": 5, "disagree": 0}, "on_each_pair's_order": {"agree": 10, "disagree": 0}}, "all methods": {"on_each_member's_sign": {"agree": 5, "disagree": 0}, "on_each_pair's_order": {"agree": 9, "disagree": 0, "too_close_to_tell": 1}}, "HSE06-D3(BJ) against r²SCAN+rVV10": {"on_each_member's_sign": {"agree": 5, "disagree": 0}, "on_each_pair's_order": {"agree": 10, "disagree": 0}, "mean_difference": 0.094, "mean_absolute_difference_as_percent_of_the_mean_size": 8.3, "mean_absolute_difference_in_changes_between_members_as_percent_of_their_mean_size": 6.5}, "rev-vdW-DF2 against r²SCAN+rVV10": {"on_each_member's_sign": {"agree": 5, "disagree": 0}, "on_each_pair's_order": {"agree": 10, "disagree": 0}, "mean_difference": -0.04, "mean_absolute_difference_as_percent_of_the_mean_size": 3.6, "mean_absolute_difference_in_changes_between_members_as_percent_of_their_mean_size": 5.3}, "ωB97M-V against r²SCAN+rVV10": {"on_each_member's_sign": {"agree": 5, "disagree": 0}, "on_each_pair's_order": {"agree": 10, "disagree": 0}, "mean_difference": 0.03, "mean_absolute_difference_as_percent_of_the_mean_size": 3.7, "mean_absolute_difference_in_changes_between_members_as_percent_of_their_mean_size": 13.0}, "CCSD(T) on a cluster against r²SCAN+rVV10": {"on_each_member's_sign": {"agree": 5, "disagree": 0}, "on_each_pair's_order": {"agree": 10, "disagree": 0}, "mean_difference": 0.154, "mean_absolute_difference_as_percent_of_the_mean_size": 13.7, "mean_absolute_difference_in_changes_between_members_as_percent_of_their_mean_size": 7.1}, "RPBE against r²SCAN+rVV10": {"on_each_member's_sign": {"agree": 5, "disagree": 0}, "on_each_pair's_order": {"agree": 9, "disagree": 0, "too_close_to_tell": 1}, "mean_difference": 0.112, "mean_absolute_difference_as_percent_of_the_mean_size": 9.9, "mean_absolute_difference_in_changes_between_members_as_percent_of_their_mean_size": 14.8}}}, {"quantity": "the saddle's energy from the gas, in eV", "methods_and_checks": ["Plane-wave PAW DFT on slabs in the DFT code, with no zero-point terms. A learned potential proposed the structures, r²SCAN+rVV10 converged them, and any other method is a single point on those. Where 17 saddles from the same search were set against experiments, mostly for small molecules on silicon and metals, r²SCAN+rVV10's energy from the gas was off by 0.38 eV on average (70% of their mean size), and too low in 16. Against seven measured activation energies of eliminations from silanes, halodisilanes and germanes in the gas, r²SCAN+rVV10 with zero-point terms was off by 0.18 eV on average (8%), and missed our mark on the changes between like reactions (0.28 eV off, or about 100% of their mean size). On those molecules ωB97M-V (7%) and CCSD(T) (5%) met our marks. The highest step of one atom's removal didn't predict the measured activation energies of eight whole etches of Si and SiO₂, and missed our mark. Three of those, all by halogens or their atoms, had a stage for which no path to a stable product was found, and the other five were off by 0.8 eV on average (about 80%). RPBE has no dispersion term, so can put a state that dispersion binds, as it does a large adsorbed molecule, far too high. The methods' agreement is therefore also counted without it. A value “on a cluster” is a hybrid's on the slab, corrected to the named method on a cluster that is cut from it, and so isn't independent of that hybrid's."], "members": [{"member": "Si(100)-(2×1), with one OH and one H on each dimer, and every OH on the same side of the row; site 1; (*Si)₂(*SiH)Si(OH); bond to OH", "r²SCAN+rVV10": 0.13, "CCSD(T) on a cluster": 0.38, "HSE06-D3(BJ)": 0.28, "rev-vdW-DF2": 0.1, "RPBE": 0.57, "ωB97M-V": 0.22}, {"member": "Si(111), with one OH on each top Si atom; site 1; (*Si)₃Si(OH); bond to OH", "note": "Its own record lists a doubt.", "r²SCAN+rVV10": 0.01, "CCSD(T) on a cluster": 0.27, "HSE06-D3(BJ)": 0.18, "rev-vdW-DF2": 0.0, "RPBE": 0.58, "ωB97M-V": 0.1}, {"member": "amorphous SiO₂ with 4.1 OH per nm²; site 1; (*O)₃Si(OH); bond to OH", "note": "Its own record lists a doubt.", "r²SCAN+rVV10": 0.59, "CCSD(T) on a cluster": 0.88, "HSE06-D3(BJ)": 0.73, "rev-vdW-DF2": 0.61, "RPBE": 1.02, "ωB97M-V": 0.75}, {"member": "amorphous SiO₂ with 4.1 OH per nm²; site 3; (*O)₃Si(OH); bond to OH", "note": "Its own record lists a doubt.", "r²SCAN+rVV10": 0.67, "CCSD(T) on a cluster": 0.96, "HSE06-D3(BJ)": 0.82, "rev-vdW-DF2": 0.7, "RPBE": 1.06, "ωB97M-V": 0.82}, {"member": "α-cristobalite SiO₂(101) with 4.9 single silanols per nm²; site 1; (*O)₃Si(OH); bond to OH", "r²SCAN+rVV10": 0.52, "CCSD(T) on a cluster": 0.79, "HSE06-D3(BJ)": 0.64, "rev-vdW-DF2": 0.55, "RPBE": 0.9, "ωB97M-V": 0.66}], "agreement": {"margin": 0.03, "all methods but CCSD(T) on a cluster and RPBE": {"on_each_member's_sign": {"agree": 4, "disagree": 0, "too_close_to_tell": 1}, "on_each_pair's_order": {"agree": 10, "disagree": 0}}, "all methods": {"on_each_member's_sign": {"agree": 4, "disagree": 0, "too_close_to_tell": 1}, "on_each_pair's_order": {"agree": 9, "disagree": 0, "too_close_to_tell": 1}}, "HSE06-D3(BJ) against r²SCAN+rVV10": {"on_each_member's_sign": {"agree": 4, "disagree": 0, "too_close_to_tell": 1}, "on_each_pair's_order": {"agree": 10, "disagree": 0}, "mean_difference": 0.146, "mean_absolute_difference_as_percent_of_the_mean_size": 38.0, "mean_absolute_difference_in_changes_between_members_as_percent_of_their_mean_size": 6.2}, "rev-vdW-DF2 against r²SCAN+rVV10": {"on_each_member's_sign": {"agree": 4, "disagree": 0, "too_close_to_tell": 1}, "on_each_pair's_order": {"agree": 10, "disagree": 0}, "mean_difference": 0.008, "mean_absolute_difference_as_percent_of_the_mean_size": 6.2, "mean_absolute_difference_in_changes_between_members_as_percent_of_their_mean_size": 9.0}, "ωB97M-V against r²SCAN+rVV10": {"on_each_member's_sign": {"agree": 4, "disagree": 0, "too_close_to_tell": 1}, "on_each_pair's_order": {"agree": 10, "disagree": 0}, "mean_difference": 0.126, "mean_absolute_difference_as_percent_of_the_mean_size": 32.8, "mean_absolute_difference_in_changes_between_members_as_percent_of_their_mean_size": 11.2}, "CCSD(T) on a cluster against r²SCAN+rVV10": {"on_each_member's_sign": {"agree": 4, "disagree": 0, "too_close_to_tell": 1}, "on_each_pair's_order": {"agree": 10, "disagree": 0}, "mean_difference": 0.272, "mean_absolute_difference_as_percent_of_the_mean_size": 70.8, "mean_absolute_difference_in_changes_between_members_as_percent_of_their_mean_size": 6.2}, "RPBE against r²SCAN+rVV10": {"on_each_member's_sign": {"agree": 4, "disagree": 0, "too_close_to_tell": 1}, "on_each_pair's_order": {"agree": 9, "disagree": 0, "too_close_to_tell": 1}, "mean_difference": 0.442, "mean_absolute_difference_as_percent_of_the_mean_size": 115.1, "mean_absolute_difference_in_changes_between_members_as_percent_of_their_mean_size": 24.2}}}, {"quantity": "the adsorption energy, in eV", "methods_and_checks": ["Plane-wave PAW DFT on slabs in the DFT code, with no zero-point terms. A learned potential proposed the structures, r²SCAN+rVV10 converged them, and any other method is a single point on those. Where 17 saddles from the same search were set against experiments, mostly for small molecules on silicon and metals, r²SCAN+rVV10's energy from the gas was off by 0.38 eV on average (70% of their mean size), and too low in 16. Against seven measured activation energies of eliminations from silanes, halodisilanes and germanes in the gas, r²SCAN+rVV10 with zero-point terms was off by 0.18 eV on average (8%), and missed our mark on the changes between like reactions (0.28 eV off, or about 100% of their mean size). On those molecules ωB97M-V (7%) and CCSD(T) (5%) met our marks. The highest step of one atom's removal didn't predict the measured activation energies of eight whole etches of Si and SiO₂, and missed our mark. Three of those, all by halogens or their atoms, had a stage for which no path to a stable product was found, and the other five were off by 0.8 eV on average (about 80%). RPBE has no dispersion term, so can put a state that dispersion binds, as it does a large adsorbed molecule, far too high. The methods' agreement is therefore also counted without it. A value “on a cluster” is a hybrid's on the slab, corrected to the named method on a cluster that is cut from it, and so isn't independent of that hybrid's."], "members": [{"member": "Si(100)-(2×1), with one OH and one H on each dimer, and every OH on the same side of the row; site 1; (*Si)₂(*SiH)Si(OH); bond to OH", "r²SCAN+rVV10": -0.73, "CCSD(T) on a cluster": -0.64, "HSE06-D3(BJ)": -0.69, "rev-vdW-DF2": -0.7, "RPBE": -0.44, "ωB97M-V": -0.66}, {"member": "Si(111), with one OH on each top Si atom; site 1; (*Si)₃Si(OH); bond to OH", "note": "Its own record lists a doubt.", "r²SCAN+rVV10": -0.8, "CCSD(T) on a cluster": -0.66, "HSE06-D3(BJ)": -0.73, "rev-vdW-DF2": -0.76, "RPBE": -0.39, "ωB97M-V": -0.69}, {"member": "amorphous SiO₂ with 4.1 OH per nm²; site 1; (*O)₃Si(OH); bond to OH", "note": "Its own record lists a doubt.", "r²SCAN+rVV10": -0.72, "CCSD(T) on a cluster": -0.6}, {"member": "amorphous SiO₂ with 4.1 OH per nm²; site 3; (*O)₃Si(OH); bond to OH", "note": "Its own record lists a doubt.", "r²SCAN+rVV10": -0.76, "HSE06-D3(BJ)": -0.72, "rev-vdW-DF2": -0.72, "RPBE": -0.44, "ωB97M-V": -0.66}, {"member": "α-cristobalite SiO₂(101) with 4.9 single silanols per nm²; site 1; (*O)₃Si(OH); bond to OH", "r²SCAN+rVV10": -0.7, "CCSD(T) on a cluster": -0.58, "rev-vdW-DF2": -0.63, "RPBE": -0.4, "ωB97M-V": -0.6}]}, {"quantity": "the reaction energy, in eV", "methods_and_checks": ["Plane-wave PAW DFT on slabs in the DFT code, with no zero-point terms. A learned potential proposed the structures, r²SCAN+rVV10 converged them, and any other method is a single point on those. Where 17 saddles from the same search were set against experiments, mostly for small molecules on silicon and metals, r²SCAN+rVV10's energy from the gas was off by 0.38 eV on average (70% of their mean size), and too low in 16. Against seven measured activation energies of eliminations from silanes, halodisilanes and germanes in the gas, r²SCAN+rVV10 with zero-point terms was off by 0.18 eV on average (8%), and missed our mark on the changes between like reactions (0.28 eV off, or about 100% of their mean size). On those molecules ωB97M-V (7%) and CCSD(T) (5%) met our marks. The highest step of one atom's removal didn't predict the measured activation energies of eight whole etches of Si and SiO₂, and missed our mark. Three of those, all by halogens or their atoms, had a stage for which no path to a stable product was found, and the other five were off by 0.8 eV on average (about 80%). RPBE has no dispersion term, so can put a state that dispersion binds, as it does a large adsorbed molecule, far too high. The methods' agreement is therefore also counted without it. A value “on a cluster” is a hybrid's on the slab, corrected to the named method on a cluster that is cut from it, and so isn't independent of that hybrid's."], "members": [{"member": "Si(100)-(2×1), with one OH and one H on each dimer, and every OH on the same side of the row; site 1; (*Si)₂(*SiH)Si(OH); bond to OH", "r²SCAN+rVV10": -0.35, "CCSD(T) on a cluster": -0.31, "HSE06-D3(BJ)": -0.3, "rev-vdW-DF2": -0.33, "RPBE": -0.39, "ωB97M-V": -0.33}, {"member": "Si(111), with one OH on each top Si atom; site 1; (*Si)₃Si(OH); bond to OH", "note": "Its own record lists a doubt.", "r²SCAN+rVV10": -0.32, "CCSD(T) on a cluster": -0.27, "HSE06-D3(BJ)": -0.27, "rev-vdW-DF2": -0.3, "ωB97M-V": -0.29}, {"member": "amorphous SiO₂ with 4.1 OH per nm²; site 1; (*O)₃Si(OH); bond to OH", "note": "Its own record lists a doubt.", "r²SCAN+rVV10": -0.34, "CCSD(T) on a cluster": -0.35, "HSE06-D3(BJ)": -0.29, "rev-vdW-DF2": -0.3, "RPBE": -0.38, "ωB97M-V": -0.33}, {"member": "amorphous SiO₂ with 4.1 OH per nm²; site 3; (*O)₃Si(OH); bond to OH", "note": "Its own record lists a doubt. It's to the lowest product found. The path's own is -0.24 eV in r²SCAN+rVV10.", "r²SCAN+rVV10": -0.29, "CCSD(T) on a cluster": -0.26, "HSE06-D3(BJ)": -0.24, "rev-vdW-DF2": -0.25, "RPBE": -0.34, "ωB97M-V": -0.25}, {"member": "α-cristobalite SiO₂(101) with 4.9 single silanols per nm²; site 1; (*O)₃Si(OH); bond to OH", "note": "It's to the lowest product found. The path's own is -0.24 eV in r²SCAN+rVV10.", "r²SCAN+rVV10": -0.34, "CCSD(T) on a cluster": -0.33, "HSE06-D3(BJ)": -0.32, "rev-vdW-DF2": -0.3, "RPBE": -0.43, "ωB97M-V": -0.31}]}]}